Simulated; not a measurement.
{"formula": "Rb3USe4", "space_group": "P2/c", "property": "electric field gradients and quadrupole couplings", "method": {"name": "r²SCAN+rVV10", "program": "dft", "known_error": "In our tests on 74 crystals, none a known magnet or with a U, 83 quadrupole couplings lay typically 10% from the measured ones, but small ones can be far off, and in four salts with nearly degenerate d orbitals Fe's Mössbauer splittings were mostly 1.6 to 3 times too large."}, "notes": ["The gradients are for atoms at rest. Vzz is the tensor's principal value of largest size. A coupling is the size of eQVzz/h, for the isotope's tabulated quadrupole moment Q (Stone, IAEA, INDC(NDS)-0833, 2021). A site's number counts its element's sites in the structure's order.", "Spin–orbit coupling is left out, which can move the gradients at and beside U. In our tests it moved some heavy elements' by next to nothing, and Bi's in Bi₂Se₃ by over half.", "The gradients are those of the magnetic state, whose order, uneven filling of the orbitals or slight distortion can give a site a gradient or an asymmetry that the structure's symmetry forbids. Where it makes a site's atoms differ, the largest is given. An NQR line leaves out the hyperfine field of that order, which would split it.", "The remaining notes are on the crystal's structure and ground state.", "A partly filled 5f shell has several states in r²SCAN, and a calculation can end in one that is up to 0.1 eV per atom above the lowest, with another gap and another ranking of the magnetic orders.", "The ground state's moments on uranium are the spins alone, without the orbital moments that spin–orbit coupling brings. The real moments on uranium, and their order, may be quite different, or they may vanish.", "r²SCAN puts the filled 5f levels of uranium too high and the empty ones too low, so the real gap may be much wider than r²SCAN's.", "With spin–orbit coupling a gap in r²SCAN+rVV10 is usually too narrow, so it needn't be nearer the real one than the gap without.", "r²SCAN+rVV10 can choose the wrong magnetic order, or give one to a crystal that really has none."], "caution": "Some of these results are doubtful; see the notes after them.", "values": {"sites": {"Rb1": {"Vzz_1e21_V_per_m2": -6.6, "asymmetry": 0.82, "Vzz_axis": "at 38° to its shortest bond (to Se)", "isotope": "87Rb", "quadrupole_coupling_size_MHz": 21.3, "highest_NQR_line_MHz": 11.8}, "Rb2": {"Vzz_1e21_V_per_m2": -6.9, "asymmetry": 0.25, "Vzz_axis": "at 15° to its shortest bond (to Se)", "isotope": "87Rb", "quadrupole_coupling_size_MHz": 22.3, "highest_NQR_line_MHz": 11.3}, "Rb3": {"Vzz_1e21_V_per_m2": -3.52, "asymmetry": 0.96, "Vzz_axis": "along b", "isotope": "87Rb", "quadrupole_coupling_size_MHz": 11.4, "highest_NQR_line_MHz": 6.51}, "U": {"Vzz_1e21_V_per_m2": null}, "Se1": {"Vzz_1e21_V_per_m2": -3.03, "asymmetry": 0.86}, "Se2": {"Vzz_1e21_V_per_m2": -5.76, "asymmetry": 0.54}}}, "structure": {"cell": {"a": 8.323, "b": 9.352, "c": 7.546, "beta": 109.26}, "sites": [["Rb", "2e", 0, 0.1093, 0.25], ["Rb", "2e", 0, 0.6097, 0.25], ["Rb", "2f", 0.5, 0.3891, 0.25], ["U", "2f", 0.5, 0.8825, 0.25], ["Se", "4g", 0.2835, 0.3174, 0.5474], ["Se", "4g", 0.3142, 0.0991, 1.0022]], "relaxed_in": "r²SCAN+rVV10", "starting_structure": "a calculated one from the Alexandria database"}, "ground_state": {"method": "r²SCAN+rVV10", "program": "dft", "energy_above_hull_meV_per_atom": 0, "magnetic_order": "antiferromagnetic"}, "notes_on_the_results": {"notes": ["In 10²¹ V/m², Vzz comes out as +8.61 (asymmetry 0.28) at U. That isn't given as a value, since the f shell may be partly filled, and this calculation can't be relied on for which of its orbitals are filled.", "Where the asymmetry is near 1, Vzz's sign and axis say little.", "The remaining notes are on the crystal's structure and ground state.", "The ground state's band edges weren't searched for again with spin–orbit coupling, so its gap with that may be too wide."]}, "run_times": {"this_property": ["r²SCAN+rVV10 single point with electric field gradients (32 atoms, 36 k-points, spin-polarised): 3.6 min on 16 vCPUs (Intel Xeon)."]}}